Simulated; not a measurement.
{"formula": "C14H13NOS", "space_group": "P2_1", "property": "spin–orbit splittings at the band edges", "method": {"name": "r²SCAN with spin–orbit coupling", "program": "dft", "known_error": "In our tests on 11 semiconductors with no atom heavier than tellurium, r²SCAN's split-off energies were typically 5% under the measured ones (in Carrier and Wei, arXiv:cond-mat/0403409), while its gaps are usually too narrow, and its spin splittings have had only one test against measurement (Sakano et al., arXiv:1205.3005)."}, "notes": ["The bands, and so the gap, were made self-consistent with spin–orbit coupling, with no atom moved.", "Coordinates of k are in the reciprocal axes of the conventional cell.", "The remaining notes are on the crystal's structure and ground state.", "In a crystal of molecules, the gap in r²SCAN+rVV10 was typically 35 to 45% narrower than by G₀W₀ in our tests."], "structure": {"cell": {"a": 9.81, "b": 5.85, "c": 9.761, "beta": 103.84}, "sites": [["C", "2a", 0.0505, 0.0113, 0.1845], ["C", "2a", 0.0591, 0.5359, 0.7343], ["C", "2a", 0.0959, 0.1373, 0.0836], ["C", "2a", 0.1013, 0.6483, 0.3118], ["C", "2a", 0.2048, 0.0062, 0.0487], ["C", "2a", 0.2254, 0.6118, 0.4351], ["C", "2a", 0.2212, 0.81, 0.1272], ["C", "2a", 0.2689, 0.7828, 0.5356], ["C", "2a", 0.2964, 0.4037, 0.4497], ["C", "2a", 0.3038, 1, 0.9546], ["C", "2a", 0.3282, 0.6552, 0.0934], ["C", "2a", 0.3794, 0.7431, 0.6513], ["C", "2a", 0.4077, 0.3643, 0.5661], ["C", "2a", 0.4481, 0.533, 0.6678], ["H", "2a", 0.0386, 0.6766, 0.6581], ["H", "2a", 0.0534, 0.2993, 0.0404], ["H", "2a", 0.0716, 0.4852, 0.2584], ["H", "2a", 0.1646, 0.5587, 0.8017], ["H", "2a", 0.2137, 0.9449, 0.5247], ["H", "2a", 0.2505, 0.0036, 0.8423], ["H", "2a", 0.2638, 0.2713, 0.3704], ["H", "2a", 0.2865, 0.4889, 0.0507], ["H", "2a", 0.3834, 0.1355, 0.9749], ["H", "2a", 0.4116, 0.8746, 0.7303], ["H", "2a", 0.4181, 0.6221, 0.1827], ["H", "2a", 0.4623, 0.2017, 0.5759], ["H", "2a", 0.4664, 0.0038, 0.2405], ["O", "2a", 0.3754, 0.7814, 0.9866], ["N", "2a", 0.1279, 0.8134, 0.2105], ["S", "2a", 0.0543, 0.266, 0.6374]], "relaxed_in": "r²SCAN+rVV10", "starting_structure": "a measured one from the Crystallography Open Database"}, "values": {"r²SCAN_gap_without_the_coupling_eV": 3.41, "r²SCAN_gap_with_the_coupling_eV": 3.41, "valence_top_at": "zone-boundary point k = (0.5, 0, −0.5)", "conduction_bottom_at": "near k = (0.02, 0.47, 0.02)", "valence_spin_splitting_meV": 0, "valence_spin_splitting_coefficient_α_eV_Å": "under 0.05", "conduction_spin_splitting_meV": 1}, "ground_state": {"method": "r²SCAN+rVV10", "program": "dft", "energy_above_hull_meV_per_atom": 230, "magnetic_order": "none"}, "notes_on_the_results": {"notes": ["Without the coupling, neither edge is a threefold level that lies clear of the other bands, so no split-off energy is given.", "Spins at the valence edge: the band's two branches lie within 1 meV of each other. Near the zone-boundary point k = (0.5, 0, −0.5) they have no splitting that is linear in k, or one with a coefficient under 0.05 eV Å.", "Spins at the conduction edge: the band's two branches lie 1.1 meV apart. The edge lies 0.040 Å⁻¹ from the zone-boundary point k = (0, 0.5, 0), where time reversal makes them meet, and 1.2 meV lower than the band there. That is more than the splitting, so the edge has been moved by something else, and no linear coefficient describes it."]}, "run_times": {"this_property": ["r²SCAN single point, 2 runs (60 atoms): 17 s (16 k-points) and 34 s (72 k-points) on 16 vCPUs (Intel Xeon).", "r²SCAN single point with band energies, 2 runs (60 atoms, 16 k-points): 47 s (bands at 51 k-points) and 54 s (bands at 73 k-points) on 16 vCPUs (Intel Xeon).", "r²SCAN+SOC single point with band energies (60 atoms, 16 k-points, with a search for the band edges over many further k-points): 5.3 min on 16 vCPUs (Intel Xeon).", "Together these used 2.1 vCPU-hours."]}}